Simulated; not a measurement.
{"formula": "ZnF2", "space_group": "P4_2/mnm", "property": "the electronic and static permittivities, Born charges and optical vibrations at Γ", "method": {"name": "the dielectric response, starting from the crystal as relaxed in HSEsol", "program": "our DFT code", "run_in": "HSEsol", "as_run": ["Our DFT code calculated the response to a field and the vibrations at Γ by perturbation theory in HSEsol, for the relaxed crystal."], "by_quantity": ["birefringence: HSEsol, of the electrons alone, at long wavelengths; in size", "refractive index: HSEsol, of the electrons alone, at long wavelengths"], "in_general": "Perturbation theory gives the electronic permittivity and, except in most magnets, the Born charges. Where it can't take the ground state's functional, another stands in. Harmonic vibrations give the ions' part. Against measurements, r²SCAN's electronic permittivity was typically 5% off (HSE06's 2%), at worst 31% high or 66% low, and the top frequency 3%. Across 120 crystals, r²SCAN's static permittivity was typically 4% off below 20, and 21% above. Our DFT code gives the electrons' response and force constants. A repeat uses VASP. Our own scripts take slopes where runs give only forces or Berry phases, impose symmetry and sum rules, find the modes, and apply Gonze and Lee's formulas."}, "notes": ["Our DFT code calculated the response to a field and the vibrations at Γ by perturbation theory in HSEsol, for the relaxed crystal."], "values": {"electronic_permittivity": 2.33, "static_permittivity": 7.4, "refractive_index": 1.527, "birefringence": 0.032, "lowest_optical_vibration_at_Γ_in_cm⁻¹": 70, "highest_vibration_at_Γ_without_the_longitudinal_shift_in_cm⁻¹": 531, "highest_vibration_at_Γ_with_the_longitudinal_shift_in_cm⁻¹": 531}, "structure": {"cell": {"a": 4.677, "c": 3.107}, "sites": [["Zn", "2a", 0, 0, 0], ["F", "4f", 0.3036, 0.3036, 0]], "relaxed_in": "HSEsol", "starting_structure": "a measured one from the Crystallography Open Database"}, "notes_on_the_results": {"notes": ["Electronic permittivity ε∞, with the ions held: 2.30 in the plane of a and b and 2.40 along c, with a mean of 2.33. Well below the gap and above the vibrations, the mean gives a refractive index of 1.527, and the birefringence is 0.032, with the higher index for a field along c.", "Born charges in e, as means over directions: Zn +2.29, F −1.15 (principal values −1.51, −1.21 and −0.72).", "Static permittivity, with the ions free and the cell held: 7.92 in the plane of a and b and 6.22 along c, with a mean of 7.36. Of the 5.02 that the ions add to the mean, 2.82 comes from the vibration at 172 cm⁻¹ (kinetic energy 73% F and 27% Zn), 1.28 from that at 303 cm⁻¹ (63% F and 37% Zn) and 0.83 from that at 391 cm⁻¹ (88% F and 12% Zn). The polar vibrations' mean frequency, weighted by what each adds and taken over inverse squares, is 208 cm⁻¹.", "Optical vibrations at Γ, without the longitudinal shift, in cm⁻¹: 70, 122, 172* (×2), 249* (×2), 253 (×2), 257, 303*, 350, 366, 391* (×2), 531. Those marked * are infrared-active. The lowest one's kinetic energy is 100% F, and the highest one's 100% F. With the field that a long polar wave brings, the polar vibrations reach 514 cm⁻¹ at most, so the highest frequency is still the 531 of one that isn't polar."]}, "run_times": {"this_calculation": ["Our DFT code, HSEsol DFPT Γ-point phonons with their ground state (6 atoms, 128 k-points): 65 s on 16 vCPUs (Intel Xeon).", "Our DFT code, HSEsol single point (6 atoms, 45 k-points): 4 s on 16 vCPUs (Intel Xeon).", "Our DFT code, HSEsol DFPT permittivity and Born charges with their ground state (6 atoms, 45 k-points, 96-point k-mesh for the field's response in a reduced basis, 36-point k-mesh for the exact exchange in that response): 1.8 min on 16 vCPUs (AMD EPYC).", "Together these used 47 vCPU-minutes."]}}